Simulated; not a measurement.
{"formula": "HfV2", "space_group": "Fd-3m", "property": "relaxed structure and ground state", "method": {"name": "PBE", "program": "VASP 6.6.1", "in_general": "The crystal is relaxed with density functional theory in VASP, a plane-wave PAW code, using PBE, a GGA functional, with spin. DFT starts from a learned potential's guess (PET-MAD or PET-OMat) where that lies near the starting structure, and from the starting structure too where the guess goes far. A few collinear magnetic orders are tried wherever a moment survives, and the relaxation keeps the starting symmetry unless such an order lowers it. All this is at 0 K, for perfectly ordered crystals, without zero-point energy, spin–orbit coupling, a Hubbard U or long-range dispersion forces. VASP gives the energies, forces and stresses, and our own optimiser moves the atoms and the cell, with the stress corrected for the finite cutoff."}, "values": {"volume_Å3_per_atom": 16.33, "density_g_per_cm3": 9.5, "formation_energy_eV_per_atom": 0.036, "band_gap_eV": 0.0, "magnetic_order": "none"}, "structure": {"origin_choice": 2, "cell": {"a": 7.318}, "sites": [["Hf", "8a", 0.125, 0.125, 0.125], ["V", "16d", 0.5, 0.5, 0.5]], "relaxed_in": "PBE", "starting_structure": "a measured one from the Crystallography Open Database", "before_relaxation": {"space_group": "Fd-3m", "origin_choice": 2, "cell": {"a": 7.387}, "sites": [["Hf", "8a", 0.125, 0.125, 0.125], ["V", "16d", 0.5, 0.5, 0.5]]}}, "measured": ["Measured at an unlisted temperature: a = 7.387 Å (Rapp and Benediktsson, Physics Letters A 74, 449, 1979; COD 1538991). The relaxed volume is 2.8% smaller."], "notes_on_the_results": {"notes": ["Relaxed HfV₂: space group Fd-3m, 6 atoms in the primitive cell, 16.33 Å³ per atom, 9.50 g/cm³", "Neighbours: Hf has 12 V at 3.03 Å and 4 Hf at 3.17 Å. V has 6 V at 2.59 Å and 6 Hf at 3.03 Å [icosahedron].", "Formation energy: 0.036 eV per atom, from hcp Hf (space group P6_3/mmc) and bcc V (space group Im-3m).", "Magnetism: no moments. No lower state came from starting with parallel or opposed spins. The first, coarse run had moments, which died in the relaxation.", "Band gap (PBE): none, so it is a metal. The density of states at the Fermi level, averaged over about 0.1 eV, is 2.48 per eV per atom."]}, "run_times": {"this_calculation": ["VASP, PBE single point, 8 runs: from 18 s (6 atoms, 6×6×6 k-mesh, light settings) to 2.2 min (12 atoms, 108 k-points, spin-polarised, light settings) on 16 vCPUs, summing to 7.9 min.", "The learned potential PET-OMat, finite-difference Hessian to precondition DFT's relaxation, 2 runs (6 atoms): 10 to 11 s each on 4 vCPUs (AMD EPYC).", "VASP, PBE relaxation, 2 runs (6 atoms, 6×6×6 k-mesh, spin-polarised, 3 steps): 1.7 to 2.6 min each on 16 vCPUs.", "VASP, PBE single point with band energies (6 atoms, 432 k-points, bands at 51 k-points): 43 s on 16 vCPUs (AMD EPYC).", "Together these used 3.5 vCPU-hours."]}}